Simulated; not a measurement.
{"series": "Ions by the loss of O from C(O)X2, in the gas", "what_changes": "the ligand X", "about": "These values are gathered from the members' own records, and the series may have further members that aren't given here. A pair of members is compared in the methods that have both. The methods disagree on it if two put it in opposite orders, each by more than any stated margin, and it's otherwise too close to tell if one is within that margin. Signs are counted likewise. A percentage is null where the mean size is within the margin. Agreement between methods doesn't show that they're right.", "quantities": [{"quantity": "the threshold at 0 K of dissociative attachment, with the electron on what is lost, in eV", "methods_and_checks": ["A threshold is the least energy that an electron has to bring for the parts at rest, with no barrier or resonance calculated, and a negative one means that the step gives out energy. Single points in PySCF, in a triple-zeta basis with diffuse functions (quadruple zeta for CCSD(T)), on ωB97X-D3(BJ) structures, with a shared spin–orbit shift and, unless the value is vertical, zero-point energy. A member may never have been made. Each ion has the lowest form that any start reached. Other isomers weren't searched for, and may lie lower. Thresholds of attachment aren't checked against measurements."], "members": [{"member": "e⁻ + HCHO → CH2 + O⁻ (X = H)", "ωB97M-V": 6.23, "PBE0-D3(BJ)": 6.12, "r²SCAN-D4": 5.9, "B2GP-PLYP-D3(BJ)": 6.18, "CCSD(T)": 6.22}, {"member": "e⁻ + COF2 → CF2 + O⁻ (X = F)", "ωB97M-V": 5.27, "PBE0-D3(BJ)": 5.54, "r²SCAN-D4": 5.49, "B2GP-PLYP-D3(BJ)": 5.4, "CCSD(T)": 5.3}, {"member": "e⁻ + COCl2 → CCl2 + O⁻ (X = Cl)", "ωB97M-V": 5.71, "PBE0-D3(BJ)": 5.88, "r²SCAN-D4": 5.83, "B2GP-PLYP-D3(BJ)": 5.81, "CCSD(T)": 5.7}, {"member": "e⁻ + COBr2 → CBr2 + O⁻ (X = Br)", "ωB97M-V": 5.84, "PBE0-D3(BJ)": 5.96, "r²SCAN-D4": 5.9, "B2GP-PLYP-D3(BJ)": 5.91, "CCSD(T)": 5.78}, {"member": "e⁻ + COI2 → CI2 + O⁻ (X = I)", "ωB97M-V": 5.95, "PBE0-D3(BJ)": 6.03, "r²SCAN-D4": 5.96, "B2GP-PLYP-D3(BJ)": 5.97, "CCSD(T)": 5.82}], "agreement": {"margin": 0.05, "all methods": {"on_each_member's_sign": {"agree": 5, "disagree": 0}, "on_each_pair's_order": {"agree": 7, "disagree": 1, "too_close_to_tell": 2}}, "PBE0-D3(BJ) against ωB97M-V": {"on_each_member's_sign": {"agree": 5, "disagree": 0}, "on_each_pair's_order": {"agree": 10, "disagree": 0}, "mean_difference": 0.106, "mean_absolute_difference_as_percent_of_the_mean_size": 2.6, "mean_absolute_difference_in_changes_between_members_as_percent_of_their_mean_size": 39.4}, "r²SCAN-D4 against ωB97M-V": {"on_each_member's_sign": {"agree": 5, "disagree": 0}, "on_each_pair's_order": {"agree": 8, "disagree": 1, "too_close_to_tell": 1}, "mean_difference": 0.016, "mean_absolute_difference_as_percent_of_the_mean_size": 2.6, "mean_absolute_difference_in_changes_between_members_as_percent_of_their_mean_size": 56.0}, "B2GP-PLYP-D3(BJ) against ωB97M-V": {"on_each_member's_sign": {"agree": 5, "disagree": 0}, "on_each_pair's_order": {"agree": 10, "disagree": 0}, "mean_difference": 0.054, "mean_absolute_difference_as_percent_of_the_mean_size": 1.3, "mean_absolute_difference_in_changes_between_members_as_percent_of_their_mean_size": 20.4}, "CCSD(T) against ωB97M-V": {"on_each_member's_sign": {"agree": 5, "disagree": 0}, "on_each_pair's_order": {"agree": 9, "disagree": 0, "too_close_to_tell": 1}, "mean_difference": -0.036, "mean_absolute_difference_as_percent_of_the_mean_size": 0.8, "mean_absolute_difference_in_changes_between_members_as_percent_of_their_mean_size": 17.1}}}, {"quantity": "the threshold at 0 K of dissociative ionisation, in eV", "methods_and_checks": ["A threshold is the least energy that an electron has to bring for the parts at rest, with no barrier or resonance calculated, and a negative one means that the step gives out energy. Single points in PySCF, in a triple-zeta basis with diffuse functions (quadruple zeta for CCSD(T)), on ωB97X-D3(BJ) structures, with a shared spin–orbit shift and, unless the value is vertical, zero-point energy. A member may never have been made. Each ion has the lowest form that any start reached. Other isomers weren't searched for, and may lie lower. The check that follows covers only the members that are marked as within it. On 16 measured thresholds of dissociative ionisation (of halomethanes, three hydrides and three carbonyls), ωB97M-V is off by a mean of 0.25 eV (2.1%), which passes the limit of 3% that was set beforehand, as do its trends."], "members": [{"member": "e⁻ + HCHO → CH2⁺ + O + 2 e⁻ (X = H)", "ωB97M-V": 17.98, "PBE0-D3(BJ)": 17.96, "r²SCAN-D4": 17.99, "B2GP-PLYP-D3(BJ)": 17.81, "CCSD(T)": 17.96}, {"member": "e⁻ + COF2 → CF2⁺ + O + 2 e⁻ (X = F)", "ωB97M-V": 18.13, "PBE0-D3(BJ)": 18.03, "r²SCAN-D4": 18.0, "B2GP-PLYP-D3(BJ)": 18.01, "CCSD(T)": 18.1}, {"member": "e⁻ + COCl2 → CCl2⁺ + O + 2 e⁻ (X = Cl)", "ωB97M-V": 16.34, "PBE0-D3(BJ)": 16.21, "r²SCAN-D4": 16.22, "B2GP-PLYP-D3(BJ)": 16.21, "CCSD(T)": 16.33}, {"member": "e⁻ + COBr2 → CBr2⁺ + O + 2 e⁻ (X = Br)", "ωB97M-V": 16.11, "PBE0-D3(BJ)": 15.95, "r²SCAN-D4": 15.97, "B2GP-PLYP-D3(BJ)": 15.93, "CCSD(T)": 16.01}, {"member": "e⁻ + COI2 → CI2⁺ + O + 2 e⁻ (X = I)", "ωB97M-V": 15.61, "PBE0-D3(BJ)": 15.41, "r²SCAN-D4": 15.42, "B2GP-PLYP-D3(BJ)": 15.35, "CCSD(T)": 15.37}], "agreement": {"margin": 0.05, "all methods": {"on_each_member's_sign": {"agree": 5, "disagree": 0}, "on_each_pair's_order": {"agree": 9, "disagree": 0, "too_close_to_tell": 1}}, "PBE0-D3(BJ) against ωB97M-V": {"on_each_member's_sign": {"agree": 5, "disagree": 0}, "on_each_pair's_order": {"agree": 10, "disagree": 0}, "mean_difference": -0.122, "mean_absolute_difference_as_percent_of_the_mean_size": 0.7, "mean_absolute_difference_in_changes_between_members_as_percent_of_their_mean_size": 6.1}, "r²SCAN-D4 against ωB97M-V": {"on_each_member's_sign": {"agree": 5, "disagree": 0}, "on_each_pair's_order": {"agree": 9, "disagree": 0, "too_close_to_tell": 1}, "mean_difference": -0.114, "mean_absolute_difference_as_percent_of_the_mean_size": 0.7, "mean_absolute_difference_in_changes_between_members_as_percent_of_their_mean_size": 6.1}, "B2GP-PLYP-D3(BJ) against ωB97M-V": {"on_each_member's_sign": {"agree": 5, "disagree": 0}, "on_each_pair's_order": {"agree": 10, "disagree": 0}, "mean_difference": -0.172, "mean_absolute_difference_as_percent_of_the_mean_size": 1.0, "mean_absolute_difference_in_changes_between_members_as_percent_of_their_mean_size": 4.8}, "CCSD(T) against ωB97M-V": {"on_each_member's_sign": {"agree": 5, "disagree": 0}, "on_each_pair's_order": {"agree": 10, "disagree": 0}, "mean_difference": -0.08, "mean_absolute_difference_as_percent_of_the_mean_size": 0.5, "mean_absolute_difference_in_changes_between_members_as_percent_of_their_mean_size": 7.8}}}, {"quantity": "the threshold at 0 K of dissociative attachment, with the electron on what remains, in eV", "methods_and_checks": ["A threshold is the least energy that an electron has to bring for the parts at rest, with no barrier or resonance calculated, and a negative one means that the step gives out energy. Single points in PySCF, in a triple-zeta basis with diffuse functions (quadruple zeta for CCSD(T)), on ωB97X-D3(BJ) structures, with a shared spin–orbit shift and, unless the value is vertical, zero-point energy. A member may never have been made. Each ion has the lowest form that any start reached. Other isomers weren't searched for, and may lie lower. Thresholds of attachment aren't checked against measurements."], "members": [{"member": "e⁻ + HCHO → CH2⁻ + O (X = H)", "ωB97M-V": 7.05, "PBE0-D3(BJ)": 6.94, "r²SCAN-D4": 6.86, "B2GP-PLYP-D3(BJ)": 7.0, "CCSD(T)": 6.98}, {"member": "e⁻ + COF2 → CF2⁻ + O (X = F)", "ωB97M-V": 6.59, "PBE0-D3(BJ)": 6.58, "r²SCAN-D4": 6.55, "B2GP-PLYP-D3(BJ)": 6.53, "CCSD(T)": 6.56}, {"member": "e⁻ + COCl2 → CCl2⁻ + O (X = Cl)", "ωB97M-V": 5.65, "PBE0-D3(BJ)": 5.56, "r²SCAN-D4": 5.54, "B2GP-PLYP-D3(BJ)": 5.56, "CCSD(T)": 5.53}, {"member": "e⁻ + COBr2 → CBr2⁻ + O (X = Br)", "ωB97M-V": 5.42, "PBE0-D3(BJ)": 5.31, "r²SCAN-D4": 5.3, "B2GP-PLYP-D3(BJ)": 5.33, "CCSD(T)": 5.25}, {"member": "e⁻ + COI2 → CI2⁻ + O (X = I)", "ωB97M-V": 5.21, "PBE0-D3(BJ)": 5.09, "r²SCAN-D4": 5.1, "B2GP-PLYP-D3(BJ)": 5.14, "CCSD(T)": 5.03}], "agreement": {"margin": 0.05, "all methods": {"on_each_member's_sign": {"agree": 5, "disagree": 0}, "on_each_pair's_order": {"agree": 10, "disagree": 0}}, "PBE0-D3(BJ) against ωB97M-V": {"on_each_member's_sign": {"agree": 5, "disagree": 0}, "on_each_pair's_order": {"agree": 10, "disagree": 0}, "mean_difference": -0.088, "mean_absolute_difference_as_percent_of_the_mean_size": 1.5, "mean_absolute_difference_in_changes_between_members_as_percent_of_their_mean_size": 4.9}, "r²SCAN-D4 against ωB97M-V": {"on_each_member's_sign": {"agree": 5, "disagree": 0}, "on_each_pair's_order": {"agree": 10, "disagree": 0}, "mean_difference": -0.114, "mean_absolute_difference_as_percent_of_the_mean_size": 1.9, "mean_absolute_difference_in_changes_between_members_as_percent_of_their_mean_size": 6.4}, "B2GP-PLYP-D3(BJ) against ωB97M-V": {"on_each_member's_sign": {"agree": 5, "disagree": 0}, "on_each_pair's_order": {"agree": 10, "disagree": 0}, "mean_difference": -0.072, "mean_absolute_difference_as_percent_of_the_mean_size": 1.2, "mean_absolute_difference_in_changes_between_members_as_percent_of_their_mean_size": 2.3}, "CCSD(T) against ωB97M-V": {"on_each_member's_sign": {"agree": 5, "disagree": 0}, "on_each_pair's_order": {"agree": 10, "disagree": 0}, "mean_difference": -0.114, "mean_absolute_difference_as_percent_of_the_mean_size": 1.9, "mean_absolute_difference_in_changes_between_members_as_percent_of_their_mean_size": 8.2}}}]}